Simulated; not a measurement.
{"formula": "ScOs2", "space_group": "P6_3/mmc", "property": "relaxed structure and ground state", "method": {"name": "SCAN", "program": "VASP 6.6.1", "in_general": "The crystal is relaxed with density functional theory in VASP, a plane-wave PAW code, using SCAN, a meta-GGA functional, with spin. DFT starts from a learned potential's guess (PET-MAD or PET-OMat) where that lies near the starting structure, and from the starting structure too where the guess goes far. A few collinear magnetic orders are tried wherever a moment survives, and the relaxation keeps the starting symmetry unless such an order lowers it. All this is at 0 K, for perfectly ordered crystals, without zero-point energy, spin–orbit coupling, a Hubbard U or long-range dispersion forces. VASP gives the energies, forces and stresses, and our own optimiser moves the atoms and the cell, with the stress corrected for the finite cutoff."}, "values": {"volume_Å3_per_atom": 16.16, "density_g_per_cm3": 14.58, "formation_energy_eV_per_atom": -0.527, "band_gap_eV": 0.0, "magnetic_order": "none"}, "structure": {"cell": {"a": 5.153, "c": 8.43}, "sites": [["Sc", "4f", "1/3", "2/3", 0.0675], ["Os", "2a", 0, 0, 0], ["Os", "6h", 0.8261, 0.6522, 0.25]], "relaxed_in": "SCAN", "starting_structure": "a calculated one from the Materials Project", "before_relaxation": {"space_group": "P6_3/mmc", "cell": {"a": 5.177, "c": 8.597}, "sites": [["Sc", "4f", "1/3", "2/3", 0.067], ["Os", "2a", 0, 0, 0], ["Os", "6h", 0.8272, 0.6544, 0.25]]}}, "notes_on_the_results": {"notes": ["Relaxed ScOs₂: space group P6_3/mmc, 12 atoms in the primitive cell, 16.16 Å³ per atom, 14.58 g/cm³", "Neighbours: Sc has 12 Os (6 at 3.00 and 6 at 3.03 Å) and 4 Sc (1 at 3.08 and 3 at 3.19 Å). Os1 has 6 Os at 2.62 Å and 6 Sc at 3.03 Å [icosahedron]. Os2 has 6 Os (2 at 2.46, 2 at 2.62 and 2 at 2.69 Å) and 6 Sc (4 at 3.00 and 2 at 3.03 Å) [icosahedron].", "Formation energy: −0.527 eV per atom, from hcp Sc (space group P6_3/mmc, ferromagnetic in SCAN, unlike the real metal) and hcp Os (space group P6_3/mmc).", "Magnetism: no moments. No lower state came from starting with parallel or opposed spins.", "Band gap (SCAN): none, so it is a metal. The density of states at the Fermi level, averaged over about 0.1 eV, is 0.85 per eV per atom."]}, "run_times": {"this_calculation": ["VASP, SCAN single point, 9 runs (12 atoms): from 5.2 min (48 k-points, spin-polarised, light settings) to 12 min (320 k-points) on 4 vCPUs, summing to 82 min.", "VASP, SCAN single point (12 atoms, 144 k-points, spin-polarised, light settings): 5.0 min on 16 vCPUs (Intel Xeon).", "The learned potential PET-OMat, finite-difference Hessian to precondition DFT's relaxation, 2 runs (12 atoms): 11 s each on 4 vCPUs (AMD EPYC).", "VASP, SCAN relaxation, 2 runs (12 atoms): 6.8 min (144 k-points, 4 steps) and 9.2 min (320 k-points, 5 steps) on 16 vCPUs (Intel Xeon).", "VASP, SCAN single point with band energies (12 atoms, 320 k-points, bands at 74 k-points): 6.1 min on 16 vCPUs (Intel Xeon).", "Together these used 13 vCPU-hours."]}}